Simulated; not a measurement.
{"step": "CH3CHCH2* → CH3CHCH* + H*", "face": "tetragonal WSi₂(112)", "about": "Part of a network of reactions for the thermal atomic layer deposition of WSi2 on itself. The slab was cut from the crystal at rev-vdW-DF2's lattice (a = 3.226, c = 7.858 Å), and is 8.4 Å thick, with its lowest 57% of atoms held and Si outermost. In rev-vdW-DF2 it had the lowest surface energy of 19 endings of 9 low-index faces that aren't polar, each in its smallest cell, at chemical potentials midway between those of the film's equilibria with its two neighbouring solids. In rev-vdW-DF2's tests of this slab with Cl, CO and an adatom, a finer k-mesh than the energies' moved an energy of adsorption by up to 0.005 eV (0.3%), a wider cell (where the site was the same) by 0.04 eV (2.4%), and more held layers by 0.09 eV (5.5%), where the percentages are of those energies' mean size. Its outer atoms shift off their symmetric places, in patterns that lie within 0.02 eV a cell of one another. The film is taken to be this form of the crystal, though it may grow in another, or be amorphous.", "method": "Plane-wave PAW DFT in our DFT code. rev-vdW-DF2 made the structures and vibrations, from starts that learned potentials proposed, and r²SCAN+rVV10, optB88-vdW and RPBE are single points on those structures. optB88-vdW is close kin to rev-vdW-DF2, so their agreement shows little, and RPBE has no dispersion, so it binds large fragments too weakly. A star marks what is adsorbed. Each fragment is alone in its cell on a clean face, where a film that grows is crowded and rough. Energies are electronic, with no zero-point energy unless they say so. The slab is W24Si60, with its lowest 48 atoms held, in a cell of 1.24 nm² by 25 Å, with a dipole correction. Its k-mesh is 2×2 shifted for structures and 3×3 for energies, which are extrapolated from a Gaussian smearing of 0.2 eV. Each energy had a search for lower electronic states. rev-vdW-DF2's also tested for a magnet, and the other methods have spin only where it found one. Wavenumbers are with the slab held still, so by the reduced mass the stretch of a bond to one of its atoms is too low, by up to about half where that atom is much the lighter. Reactants and products are each at their lowest found, and apart, from runs that aren't among those timed here. Free molecules and solids were relaxed in rev-vdW-DF2 too, in cells and meshes of their own, and each method has one cutoff for them and the slab. Atoms count as bonded within 1.22 times the sum of their covalent radii plus 0.1 Å, and hollows of different stacking aren't told apart.", "search": "The learned potential PET-MAD began 18 scans and 40 guesses with the bonds half made, and refined the lowest, which it also tried at 24 other places. Another learned potential climbed from 32 copies of the lowest tops. DFT tried 3 of the lowest paths, and a lower one may exist. Moves between sites and conformers are taken to be faster than the step. One calculator jumped between all these structures, which is the likely cause of any warning on its trajectory's energy.", "known_errors": ["Against 15 barriers of small molecules on Ru, Rh, Ir and NiAl, derived from measurements (three are those of functionals that match molecular beams, one of them RPBE), the mean absolute error was 0.41 eV (46% of the mean size) in rev-vdW-DF2, 0.50 (55%) in r²SCAN+rVV10, 0.35 (39%) in optB88-vdW and 0.16 (18%) in RPBE. On average rev-vdW-DF2 put the 7 from the gas 0.56 eV (77%) too low, the 5 splittings on the surface 0.29 eV (31%) too low and the 3 recombinations 0.28 eV (22%) too high. In rev-vdW-DF2, 29 differences between them of over 0.2 eV (0.87 on average) were 58% off, and 86% had the right sign. So rev-vdW-DF2 missed our pass mark (0.2 eV and 25%, with differences under 50% off and 85% right in sign). RPBE met it. Trends between faces are barely tested. No measured case had a halogen, a precursor or a large ligand, or was on Mo or a silicide.", "A random 162 steps were searched again on PET-MAD alone, about three times as hard and from another seed. In rev-vdW-DF2 its top was over 0.1 eV lower (about 14% of a typical barrier) in 24, and that much higher in 11. Only 10 of the lower ones were converged saddles that lead to the products, and those were at most 0.5 eV lower.", "As a test of the program alone, VASP made r²SCAN+rVV10 single points on the same structures for 1099 steps of smaller fragments without spin. Its barriers differed from our DFT code's by a mean 0.004 eV (0.6% of their mean size), and by at most 0.03."], "outcome": "The top is a saddle that was converged on DFT's forces, with a negative curvature along its mode. DFT relaxations from its two sides gave the structures before and after it. Those could stop at 0.05 eV/Å, so either may be a shelf and no true minimum.", "top_above_the_reactants_eV": {"rev-vdW-DF2": 1.11, "r²SCAN+rVV10": 1.22, "optB88-vdW": 1.16, "RPBE": 1.29, "range": "0.18 eV, 15% of their mean size (0.11 eV without RPBE)"}, "top_above_the_free_molecule_eV": {"rev-vdW-DF2": -0.23, "r²SCAN+rVV10": -0.32, "optB88-vdW": -0.16, "RPBE": 0.71, "range": "1.03 eV, 290% of their mean size (0.16 eV without RPBE)", "signs": "differ, but only by RPBE's"}, "reaction_energy_eV": {"rev-vdW-DF2": 0.04, "r²SCAN+rVV10": 0.03, "optB88-vdW": -0.03, "RPBE": -0.28, "range": "0.32 eV, of values near zero (0.07 eV without RPBE)", "signs": "differ, but only by RPBE's"}, "rates": {"about": "By transition-state theory, at kT/h over the highest in free energy of the top and the two sides, with no tunnelling, diffusion or count of equivalent paths. Where two fragments meet, a constant is per site, and is to be multiplied by both coverages. The adsorbate's atoms vibrate harmonically on a rigid slab, with imaginary modes and those under 50 cm⁻¹ raised to that, which understates the entropy of what is loosely bound.", "°C": [200, 300, 400], "forward": {"rev-vdW-DF2_zero_point_change_to_the_top_eV": -0.17, "rev-vdW-DF2_prefactor_over_the_top_at_300_°C_per_s": "4.5e+12", "log10_rate_constant_per_s": {"rev-vdW-DF2": [2.6, 4.4, 5.7], "r²SCAN+rVV10": [1.3, 3.4, 4.8], "optB88-vdW": [2.0, 3.9, 5.2], "RPBE": [0.6, 2.8, 4.3], "range": [2.0, 1.6, 1.4], "range_without_RPBE": [1.3, 1.0, 0.9]}}, "backward": {"rev-vdW-DF2_zero_point_change_to_the_top_eV": -0.05, "rev-vdW-DF2_prefactor_over_the_top_at_300_°C_per_s": "2.5e+11", "log10_rate_constant_per_s": {"rev-vdW-DF2": [0.5, 2.4, 3.7], "r²SCAN+rVV10": [-0.8, 1.3, 2.8], "optB88-vdW": [-0.8, 1.3, 2.8], "RPBE": [-4.8, -2.0, 0.0], "range": [5.3, 4.4, 3.7], "range_without_RPBE": [1.3, 1.1, 0.9]}}, "from_the_gas": {"about": "Of an ideal gas that is trapped at every collision, and then either leaves or takes this step, on 15 sites a nm².", "collisions_per_site_and_s_at_10_Pa": [12000.0, 11000.0, 10000.0], "log10_chance_per_collision": {"rev-vdW-DF2": [-1.8, -2.4, -2.7], "r²SCAN+rVV10": [-0.9, -1.6, -2.0], "optB88-vdW": [-2.5, -2.9, -3.2], "RPBE": [-11.9, -10.7, -9.8], "range": [11.0, 9.1, 7.8], "range_without_RPBE": [1.6, 1.3, 1.2]}}}, "in_rev-vdW-DF2": {"apart": {"CH3CHCH2*": "C to 1 Si (×2)", "CH3CHCH*": "C to 1 Si", "H*": "H to 1 Si"}, "along_the_path": {"before": {"eV_against_the_top_on_the_structures_mesh": -0.44, "parting_C1–H3_Å": 1.13, "bonded": "C to 1 Si (×2)"}, "top": {"eV_against_the_top_on_the_structures_mesh": 0.0, "parting_C1–H3_Å": 1.68, "bonded": "C to 1 Si and 1 W; H to 1 Si and 1 W; C to 1 Si"}, "after": {"eV_against_the_top_on_the_structures_mesh": -0.36, "parting_C1–H3_Å": 2.62, "bonded": "C to 1 Si and 1 W; H to 1 Si and 1 W; C to 1 Si"}}, "at_the_top": {"bonds_to_the_slab_Å": {"C1–Si(s)": [1.87], "C1–W(s)": [2.4], "H3–W(s)": [1.8], "H3–Si(s)": [1.89], "C4–Si(s)": [1.91]}, "own_bonds_Å": {"C1–H2": 1.11, "C1–C4": 1.53, "C4–H5": 1.11, "C4–C6": 1.52, "C6–H7": 1.1, "C6–H8": 1.1, "C6–H9": 1.1}, "bader_charge_e": -1.63, "bader_charges_e": {"C1": -0.92, "H2": 0.04, "H3": -0.2, "C4": -0.58, "H5": 0.01, "C6": 0.03, "H7": -0.01, "H8": -0.0, "H9": 0.0}, "work_function_eV": {"clean": 4.63, "with_it": 4.42}, "d_band_centre_of_the_bonded_atoms_when_clean_eV": -0.31, "largest_move_of_a_slab_atom_Å": 0.46, "wavenumbers_cm-1": "756i 103 151 214 265 353 462 481 530 587 888 931 950 1032 1058 1083 1185 1258 1354 1431 1434 1585 2847 2895 2918 2977 2996", "structure_Å": "C1 0.00 0.00 0.80; H2 -0.87 -0.25 1.45; H3 -0.03 -1.66 0.56; C4 1.29 0.22 1.59; H5 1.47 -0.67 2.22; C6 1.33 1.48 2.44; H7 1.25 2.39 1.81; H8 0.49 1.50 3.16; H9 2.27 1.55 3.01; W(s) 0.36 -1.33 -1.17; Si(s) -0.60 1.23 -0.47; Si(s) -1.40 -2.92 0.25; Si(s) 2.45 0.10 0.08"}}, "notes": ["No barrier was sought between the gas and its adsorbed state."], "run_times": ["a search for a fragment's poses with the learned potential PET-MAD (93 atoms): 576 s on 16 vCPUs (AMD EPYC).", "a search for a step's saddles with the learned potential PET-MAD (93 atoms): 849 s on 16 vCPUs (AMD EPYC).", "rev-vdW-DF2 search for a saddle and its ends in our DFT code, with the learned potential PET-MAD choosing the steps, 2 runs (93 atoms): 386 to 620 s each on 16 vCPUs (AMD EPYC, Intel Xeon).", "rev-vdW-DF2 relaxation of a slab in our DFT code (84 atoms): 26 s on 16 vCPUs (AMD EPYC).", "rev-vdW-DF2 single point on a slab in our DFT code, with a search for lower electronic states, 3 runs (84 to 93 atoms): 16 to 400 s each on 16 vCPUs (AMD EPYC).", "r²SCAN+rVV10 single point on a slab in our DFT code, with a search for lower electronic states, 2 runs (84 to 93 atoms): 82 to 184 s each on 16 vCPUs (AMD EPYC).", "optB88-vdW single point on a slab in our DFT code, with a search for lower electronic states, 2 runs (84 to 93 atoms): 29 to 84 s each on 16 vCPUs (AMD EPYC, Intel Xeon).", "RPBE single point on a slab in our DFT code, with a search for lower electronic states, 2 runs (84 to 93 atoms): 19 to 29 s each on 16 vCPUs (AMD EPYC).", "searches for saddles and their ends with a learned potential, and not DFT (93 atoms): 7 s on one shared H100.", "rev-vdW-DF2 force constants of an adsorbate by finite differences in our DFT code, 2 runs (93 atoms): 471 to 508 s each on 16 vCPUs (Intel Xeon)."]}